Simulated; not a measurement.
{"formula": "Ca2Pt3GaSi4", "space_group": "P-4m2", "property": "optical response and colour of a metal", "method": {"name": "r²SCAN", "program": "dft", "known_error": "In our tests on 21 metals, its reflectance near 633 nm missed the measured one by 4 percentage points in the median, but by 19 to 28 in copper, TiN and AuAl₂, and in an earlier test by 38 in VN."}, "notes": ["The spectrum is that of independent particles, without local fields or spin–orbit coupling. The free electrons' damping isn't calculated, but taken as 0.1 eV. The transitions between bands are smeared by 0.1 eV, and their lifetimes, which would smooth peaks and dips, are left out.", "A reflectance is a flat surface's at normal incidence, and the colour is that of its mirror reflection in daylight. They and ε are means over polarisations. The film is free-standing and has that mean ε, and the sunlight is AM1.5G. The sphere is far smaller than the wavelength, and a value for a range is a mean over photon energy.", "The lowest plasmon is taken as the first energy at which ε₁ rises through zero with an ε₂ under 2, or under 5 if that zero is sharp. The strongest peak of energy loss can lie far higher. Over 8 eV ε₁ often grazes zero, so the plasmon can be many eV wide, and another zero could have counted. Its energy hasn't been tested against measurement."], "values": {"unscreened_plasma_energy_of_free_electrons_eV": 5.27, "least_unscreened_plasma_energy_over_polarisations_eV": 3.81, "polarisation_of_plasmon_and_onset": "across c", "lowest_plasmon_eV": 16.94, "interband_onset_eV": null, "reflectance_percent": {"450 nm": 46, "550 nm": 44, "633 nm": 60, "650 nm": 61}, "permittivity_at_633_nm": {"ε1": -6.8, "ε2": 12}, "interband_ε2": {"0.5 eV": 69, "0.75 eV": 37, "1 eV": 23, "1.25 eV": 19, "1.5 eV": 18, "2 eV": 11, "3 eV": 9.3, "5 eV": 7.8}, "plasmonic_quality_−ε1/ε2_at_633_nm": 0.56, "colour_CIELAB": {"L*": 75, "a*": 10, "b*": 3, "C*": 10}, "sunlight_absorbed_by_an_opaque_piece_percent": 39, "daylight_through_a_10_nm_film_percent": 39, "width_of_hyperbolic_range_eV": 0.0, "absorption_of_a_small_sphere_in_water_um2_per_um3": {"400 to 700 nm": 22, "700 to 1350 nm": 6.1}, "mean_interband_ε2_from_800_to_2500_nm": 30}, "structure": {"cell": {"a": 4.141, "c": 10.21}, "sites": [["Ca", "2g", 0, 0.5, 0.252], ["Pt", "1a", 0, 0, 0], ["Pt", "2g", 0, 0.5, 0.6239], ["Ga", "1b", 0.5, 0.5, 0], ["Si", "1c", 0.5, 0.5, 0.5], ["Si", "1d", 0, 0, 0.5], ["Si", "2g", 0, 0.5, 0.858]], "relaxed_in": "r²SCAN", "starting_structure": "a calculated one from the Alexandria database"}, "ground_state": {"method": "r²SCAN", "program": "dft", "energy_above_hull_meV_per_atom": 6, "magnetic_order": "none"}, "notes_on_the_results": {"notes": ["The free electrons' plasma energy is 5.27 eV (5.9 across c and 3.8 along c). The plasmon is given for light polarised across c, where the crystal conducts best. That polarisation's ε₁ first rises through zero at 2.28 eV, but with an ε₂ of 9.4 that is too damped to count as a plasmon. The lowest zero that is sharp, or has little loss, is the plasmon at 16.94 eV.", "For light polarised across c, the ε₂ of the transitions between bands is already over 1 at 0.3 eV, the lowest energy that is looked at, so no onset is given. A clear window, in which it stays under 1 just above the plasmon, is looked for only where the plasmon lies under 5 eV.", "At 633 nm, depending on the polarisation, it reflects 61% across c and 57% along c, a contrast of 4 points.", "The absorption of a small sphere of it in water has no strong, clear peak between 0.5 and 5 eV, but rises to 59 μm² per μm³ by 5 eV. The sphere's plasmon needs ε₁ near −3.5 and a small ε₂.", "From 5.26 eV to 6.37 eV, ε₁ is negative for one polarisation and positive for another, and that is the widest of several such stretches. But to count as hyperbolic it has to be larger in size than ε₂ in both, and no such range is 0.05 eV wide. Within that stretch it comes nearest at 5.92 eV, where ε is 0.86 + 6.3i across c and −2.0 + 6.1i along c."]}, "run_times": {"this_property": ["r²SCAN single point with independent-particle optics (10 atoms, 384 k-points, 192-point k-mesh for the optics, 131 bands, k·p interpolation between the k-points): 89 s on 4 vCPUs (AMD EPYC)."]}}